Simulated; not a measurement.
{"formula": "La2MnO2Se2", "space_group": "Cmc2_1", "property": "effective masses", "method": {"name": "r²SCAN without spin–orbit coupling or phonons, as the bare bands' conductivity masses, averaged over each edge's carriers at 300 K", "program": "The DFT code and BoltzTraP2 26.3.1", "known_error": "We have no test on magnets or on bands as narrow as its holes', whose masses depend strongly on the functional, and whose real carriers often hop as small polarons."}, "notes": ["A carrier's mass is the harmonic mean over directions.", "The distance to the next band is the least at one k-point, among the states within 0.1 eV of the edge.", "The moments are held in their order, which a real crystal may have lost at 300 K. Another order, even of nearly the same energy, can halve or double a heavy mass.", "Values are capped at 50 mₑ. A heavier mass is only rough, and the interpolation's noise can make it far too light.", "Coordinates of k are in the reciprocal axes of the conventional cell.", "The remaining notes are on the crystal's structure and ground state.", "r²SCAN can choose the wrong magnetic order, or give one to a crystal that really has none."], "caution": "Some of these results are doubtful; see the notes after them.", "values": {"electron_mass_mₑ": 0.74, "electron_masses_by_direction_mₑ": {"along b": 0.32, "along a": 1.1, "along c": "over 50"}, "electron_density_of_states_mass_mₑ": 1.1, "effective_density_of_conduction_states_at_300_K_per_cm3": 2.9e+19, "conduction_bottom_at": "Γ", "distance_to_the_next_conduction_band_of_its_spin_eV": 0.36, "hole_mass_mₑ": 3.5, "hole_masses_by_direction_mₑ": {"along b": 2.2, "along a": 2.5, "along c": "over 50"}, "hole_density_of_states_mass_mₑ": 4.8, "effective_density_of_valence_states_at_300_K_per_cm3": 2.7e+20, "valence_top_at": "near k = (0.1, 1, 0.07)", "distance_to_the_next_valence_band_of_its_spin_eV": 0.16}, "structure": {"cell": {"a": 4.017, "b": 16.494, "c": 17.57}, "sites": [["La", "4a", 0, 0.0742, 0], ["La", "4a", 0, 0.0768, 0.3275], ["La", "4a", 0, 0.2258, 0.8224], ["La", "4a", 0, 0.2334, 0.5036], ["Mn", "4a", 0, 0.3645, 0.6644], ["Mn", "4a", 0, 0.4132, 0.136], ["O", "4a", 0, 0.2083, 0.9587], ["O", "4a", 0, 0.2115, 0.3682], ["O", "4a", 0, 0.3684, 0.776], ["O", "4a", 0, 0.3709, 0.553], ["Se", "4a", 0, 0.003, 0.1656], ["Se", "4a", 0, 0.2634, 0.1645], ["Se", "4a", 0, 0.4177, 0.9885], ["Se", "4a", 0, 0.4242, 0.3515]], "relaxed_in": "r²SCAN", "starting_structure": "a calculated one from the Materials Project"}, "ground_state": {"method": "r²SCAN", "program": "dft", "energy_above_hull_meV_per_atom": 18, "magnetic_order": "antiferromagnetic"}, "notes_on_the_results": {"notes": ["Electrons, whose edge lies at Γ: 0.32 mₑ along b, 1.09 along a and 77 along c, with a harmonic mean of 0.74. Their density-of-states mass, with all bands and valleys, is 1.09 mₑ. At the edge's own wavevector, the next band of its spin lies 0.52 eV higher. Among the states within 0.1 eV of the edge, that vertical distance falls to about 0.36 eV.", "Holes, whose edge lies at a point near k = (0.1, 1, 0.07): 2.25 mₑ along b, 2.53 along a and 110 along c, with a harmonic mean of 3.53. Their density-of-states mass, with all bands and valleys, is 4.84 mₑ. At the edge's own wavevector, the next band of its spin lies 0.41 eV lower. Among the states within 0.1 eV of the edge, that vertical distance falls to about 0.16 eV.", "HSE06 puts the valence top at Γ, so the holes' masses may differ from these.", "The remaining notes are on the crystal's structure and ground state.", "The crystal's relaxation began in space group Cc with 28 atoms in the primitive cell, and ended within 0.03 Å of the higher symmetry of space group Cmc2_1.", "The crystal lies 18 meV per atom above another structure of this formula, one built by analogy with a form of Ce₂MnO₂Se₂, in space group P-4m2.", "Without a U, the gap in r²SCAN of a compound with moments on an open d shell can be several times too narrow."]}, "run_times": {"this_property": ["r²SCAN single point with band energies, 7 runs (28 atoms, 80 k-points, spin-polarised): from 95 s (bands at 1 k-point) to 9.6 min (bands at 320 k-points) on 16 vCPUs (AMD EPYC), summing to 43 min.", "BoltzTraP2, band interpolation and Boltzmann transport (28 atoms, 10 bands, 767 irreducible k-points): 26 s on 4 vCPUs (AMD EPYC).", "Together these used 11 vCPU-hours."]}}